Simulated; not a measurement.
{"formula": "Y2TiGe2", "space_group": "P4/mbm", "property": "magnetic ground state among collinear orders", "method": {"name": "r²SCAN", "program": "dft", "known_error": "On metals with no moment on V to Ni or in an f shell in our tests, it told rightly whether a magnet has a net moment or is an antiferromagnet in 4 of 7, gave moments to 7 of 18 that have no magnetic order, and made weak magnets' moments several times too large. Its competing phases and elements may have used any of our builds. Put on one zero, their energies agreed within 0.13 meV per atom in nine of ten, but about one magnetic run in fifty ended in another state."}, "notes": ["The moments are spins alone, and a site's is that within a sphere whose radius is about 0.4 of its atom's shortest bond.", "r²SCAN can give a metal moments that are too large, or that the real one lacks, and can choose the wrong order."], "caution": "Some of these results are doubtful; see the notes after them.", "structure": {"cell": {"a": 7.179, "c": 4.25}, "sites": [["Y", "4g", 0.1777, 0.6777, 0], ["Ti", "2b", 0, 0, 0.5], ["Ge", "4h", 0.3739, 0.8739, 0.5]], "relaxed_in": "r²SCAN", "starting_structure": "a calculated one from the Alexandria database"}, "values": {"magnetic_order": "antiferromagnetic", "kind_of_order_is_decided_in_this_method": true, "net_moment_μB_per_formula_unit": 0.0, "site_moments_μB": {"Ti": [1.44, -1.44], "Ge": [0.03, -0.03]}, "list_of_orders": [{"order": "the ground state's order (spins opposed in all of the Ti–Ti pairs at 4.25 Å, none at 5.07 Å and none at 7.17 Å)", "energy_meV_per_magnetic_atom": -54}, {"order": "parallel spins", "energy_meV_per_magnetic_atom": 0}, {"order": "spins opposed in all of the Ti–Ti pairs at 4.25 Å, half at 5.07 Å and half at 7.17 Å", "energy_meV_per_magnetic_atom": 1.6}, {"order": "spins opposed in all of the Ti–Ti pairs at 4.25 Å, half at 5.07 Å and all at 7.17 Å", "energy_meV_per_magnetic_atom": 15.2}]}, "ground_state": {"method": "r²SCAN", "program": "dft", "energy_above_hull_meV_per_atom": 79}, "notes_on_the_results": {"notes": ["By their coarse meshes of k-points, the list's energies can be several meV off.", "Spins are opposed in all of the Ti–Ti pairs at 4.25 Å and in none at 5.08 Å. The spins form alternating (001) layers, 4.2 Å apart.", "This is the lowest state found from nine collinear starts. The list's distances and energies, per Ti, are from rougher runs with fewer k-points, on the structure relaxed from parallel spins. With the two compared states relaxed and with the full k-points, this state lies 55 meV per Ti below parallel spins. The list leaves out further states, from +47 up."]}}